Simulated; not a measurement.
{"formula": "C7H17NO7S", "space_group": "P-1", "property": "refractive index and optical absorption", "method": {"name": "r²SCAN+rVV10 by independent particles, moved to HSE06's gap, without excitons, local fields, phonons or spin–orbit coupling", "program": "dft", "known_error": "In our tests on three crystals of molecules or rare-gas atoms the refractive index was 6 to 9% too high, partly because their relaxed cells are denser than the measured ones."}, "notes": ["The onsets rest on HSE06's gap, which is too narrow in such crystals, and leave out excitons, which lower a real edge and so take back much of that error, or reverse it. In our two tests, that gap lay 0.3 and 0.4 eV above the measured edge of absorption.", "The remaining notes are on the crystal's structure and ground state.", "In a crystal of molecules, the gap in r²SCAN+rVV10 was typically 35 to 45% narrower than by G₀W₀ in our tests."], "structure": {"cell": {"a": 6.634, "b": 8.659, "c": 9.322, "alpha": 94.77, "beta": 105.07, "gamma": 91.95}, "sites": [["C", "2i", 0.0635, 0.3123, 0.1122], ["C", "2i", 0.1374, 0.7429, 0.8499], ["C", "2i", 0.1721, 0.7321, 0.443], ["C", "2i", 0.1921, 0.9143, 0.8994], ["C", "2i", 0.2413, 0.7832, 0.6095], ["C", "2i", 0.3111, 0.8044, 0.3565], ["C", "2i", 0.3218, 0.6483, 0.9182], ["H", "2i", 0.0161, 0.773, 0.3968], ["H", "2i", 0.0447, 0.1048, 0.8689], ["H", "2i", 0.0573, 0.232, 0.3609], ["H", "2i", 0.0542, 0.6015, 0.6487], ["H", "2i", 0.1013, 0.4347, 0.1536], ["H", "2i", 0.1281, 0.3637, 0.9257], ["H", "2i", 0.191, 0.2439, 0.1693], ["H", "2i", 0.2203, 0.931, 0.021], ["H", "2i", 0.2434, 0.7702, 0.238], ["H", "2i", 0.2496, 0.9095, 0.6295], ["H", "2i", 0.2774, 0.5229, 0.4698], ["H", "2i", 0.3175, 0.9311, 0.3746], ["H", "2i", 0.3366, 0.9509, 0.8718], ["H", "2i", 0.3399, 0.4594, 0.7872], ["H", "2i", 0.3503, 0.665, 0.0393], ["H", "2i", 0.3934, 0.74, 0.6599], ["H", "2i", 0.4644, 0.691, 0.8924], ["O", "2i", 0.0223, 0.9965, 0.826], ["O", "2i", 0.0319, 0.2909, 0.9553], ["O", "2i", 0.1491, 0.5677, 0.4167], ["O", "2i", 0.2813, 0.4882, 0.8719], ["O", "2i", 0.3224, 0.1971, 0.4514], ["O", "2i", 0.3398, 0.1748, 0.715], ["O", "2i", 0.4333, 0.4214, 0.6349], ["N", "2i", 0.0848, 0.7191, 0.6816], ["S", "2i", 0.4261, 0.2494, 0.6082]], "relaxed_in": "r²SCAN+rVV10", "starting_structure": "a measured one from the Crystallography Open Database"}, "values": {"refractive_index_at_long_wavelengths": 1.59, "electronic_permittivity": 2.52, "refractive_index_at_589_nm": 1.6, "refractive_index_at_589_nm_by_polarisation": {"at 30° from a": 1.59, "at 24° from b": 1.6, "at 8° from c": 1.61}, "birefringence_at_long_wavelengths": 0.019, "birefringence_at_589_nm": 0.019, "abbe_number": 80, "onset_of_direct_absorption_at_1_per_μm_eV": 7.79, "onset_above_band_gap_eV": 0.57, "onset_of_direct_absorption_at_10_per_μm_eV": 8.77, "direct_absorption_at_589_nm_per_μm": 0, "efficiency_of_an_ideal_solar_cell_0.5_μm_thick_by_direct_absorption_percent": 0.0}, "ground_state": {"method": "r²SCAN+rVV10", "program": "dft", "energy_above_hull_meV_per_atom": 171, "magnetic_order": "none"}, "notes_on_the_results": {"notes": ["Every transition is moved up by 1.33 eV, which makes the least direct gap 7.23 eV, as in HSE06. That is also its band gap, to within 0.02 eV.", "The transition across r²SCAN+rVV10's least direct gap, at Γ, is forbidden or nearly so: its Kane energy 2|p|²/m is under 0.01 eV. The first transition at that point whose mean Kane energy is 1 eV or more lies 2.12 eV higher.", "Direct absorption that is under 1 per μm, but can still matter in a thick piece, begins at the least direct gap of 7.23 eV.", "Some polarisation reaches 1 per μm at 7.63 eV, and at 8.06 eV all of them do, a spread of 0.43 eV. The first polarisation lies at 36° from c and the last at 9° from b, 87° apart."]}, "run_times": {"this_property": ["HSE06 single point with band energies (66 atoms, 12 k-points, bands at 7 k-points): 52 s on 16 vCPUs (Intel Xeon).", "r²SCAN+rVV10 single point with independent-particle optics (66 atoms, 40 k-points, 245 bands, k·p interpolation between the k-points): 1.7 min on 16 vCPUs (Intel Xeon).", "r²SCAN+rVV10 single point with independent-particle optics (66 atoms, 40 k-points, 1 k-point for the optics, 105 empty bands): 56 s on 16 vCPUs (Intel Xeon).", "Together these used 55 vCPU-minutes."]}}